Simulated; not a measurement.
{"material": "amorphous C₇₈H₂₂ at 2.661 g/cm³", "nominal_atomic_percent": {"C": 78.0, "H": 22.0}, "how_its_cells_were_made": "Learned potentials (NEPs) cooled 6 melts of about 118 atoms (starting temperature 4000 K) at 8.8 to 35 K/ps, at the stated density. Of several coolings of each, the amorphous one of lowest energy was annealed by the learned potential PET-MAD. The amorphous ones were 5 from NEP89. VASP, in r²SCAN+rVV10 without spin, then relaxed each glass's atoms at 0 K. Springs hindered gas molecules from forming while it was hot. The density is an input. So fast a quench leaves far more dangling bonds than a real film has, and the composition may really crystallise or unmix.", "remarks": ["Some of these results are doubtful; see the notes after them."], "cell": "Number 1 of 5. One cell's values scatter about the glass's.", "atoms_in_the_cell": {"C": 92, "H": 26}, "structure": {"method": "A learned potential's quench, last relaxed in r²SCAN+rVV10 by our DFT code.", "cubic_cell_side_angstrom": 8.904, "positions_angstrom": {"C": [[2.06, 2.84, 7.72], [3.76, 5.52, 0.22], [2.27, 2.16, 4.11], [7.01, 1.49, 7.36], [3.54, 1.6, 4.55], [1.56, 4.67, 6.22], [0.61, 7.71, 0.88], [8.08, 5.18, 8.15], [8.0, 3.29, 5.9], [8.36, 2.19, 3.64], [4.25, 0.77, 3.36], [3.26, 3.3, 0.87], [6.69, 3.21, 5.21], [1.1, 8.89, 4.79], [4.74, 7.24, 7.68], [7.93, 2.69, 7.3], [4.04, 4.5, 1.44], [5.83, 8.64, 6.06], [5.61, 1.04, 3.8], [0.4, 4.29, 4.12], [1.21, 6.99, 7.41], [6.12, 6.73, 2.0], [4.92, 6.34, 6.48], [0.06, 7.36, 6.52], [5.44, 2.34, 1.83], [5.97, 2.19, 3.17], [8.6, 4.56, 2.83], [3.55, 4.63, 4.04], [1.3, 6.57, 4.52], [6.32, 5.39, 4.01], [1.69, 5.52, 7.43], [6.72, 2.04, 0.99], [8.84, 0.11, 0.53], [0.84, 6.81, 8.84], [5.8, 0.87, 5.17], [6.93, 6.57, 4.78], [7.02, 2.99, 3.69], [0.11, 2.95, 4.78], [8.86, 3.56, 1.59], [0.32, 7.61, 5.07], [1.89, 2.28, 2.83], [7.37, 3.82, 8.23], [6.53, 1.1, 8.74], [7.92, 7.94, 7.18], [4.54, 3.84, 4.77], [6.58, 4.4, 1.63], [7.44, 3.4, 0.82], [2.2, 8.12, 7.21], [6.9, 8.08, 1.94], [5.81, 5.1, 6.57], [4.41, 2.6, 5.28], [0.42, 2.26, 2.35], [8.12, 7.72, 2.79], [5.18, 0.52, 8.54], [5.24, 6.16, 3.16], [1.03, 5.16, 4.92], [1.23, 0.99, 5.85], [3.34, 7.67, 2.25], [5.89, 4.16, 7.78], [7.13, 4.39, 3.09], [4.19, 6.91, 0.03], [6.65, 5.81, 1.16], [2.83, 2.09, 1.64], [1.88, 1.39, 0.68], [1.82, 3.34, 6.39], [5.82, 4.46, 5.17], [7.39, 7.5, 8.45], [1.49, 6.81, 3.07], [1.7, 0.59, 7.05], [0.6, 5.34, 8.67], [2.78, 5.05, 8.34], [2.76, 6.37, 2.4], [2.0, 1.53, 8.1], [5.63, 7.27, 5.36], [5.8, 2.14, 5.81], [3.88, 5.36, 2.77], [0.66, 1.2, 1.25], [4.01, 8.21, 3.39], [4.8, 7.31, 4.07], [7.32, 0.24, 6.58], [3.85, 7.96, 0.95], [4.39, 0.32, 0.77], [5.11, 8.55, 7.42], [1.36, 2.37, 5.31], [2.24, 3.77, 8.85], [7.9, 7.62, 4.24], [4.2, 1.34, 1.88], [1.04, 4.29, 0.76], [5.28, 3.8, 1.68], [7.32, 8.62, 0.51], [7.3, 6.2, 8.87], [0.46, 7.4, 2.29]], "H": [[6.35, 8.84, 2.5], [5.28, 3.27, 7.67], [3.33, 0.81, 5.27], [0.73, 0.41, 3.87], [5.45, 4.72, 8.58], [7.94, 0.56, 5.75], [2.8, 8.15, 8.09], [8.21, 4.32, 6.07], [1.57, 4.78, 1.57], [0.14, 0.31, 8.38], [7.33, 1.49, 1.69], [6.76, 5.58, 6.65], [0.01, 2.43, 7.68], [8.2, 5.52, 7.13], [3.92, 6.07, 6.15], [2.27, 6.82, 4.98], [8.09, 1.17, 3.87], [4.01, 2.88, 0.18], [3.31, 5.44, 4.72], [2.83, 7.9, 6.34], [7.53, 6.14, 5.55], [8.78, 5.55, 2.47], [2.11, 8.6, 4.51], [7.4, 8.57, 4.43], [2.43, 6.11, 1.41], [2.65, 4.09, 3.89]]}}, "density": {"method": "It's an input.", "g_per_cm3": 2.66}, "pressure": {"method": "The static pressure at that density, in r²SCAN+rVV10 by our DFT code.", "known_error": "It was within 1.5 GPa of VASP's in 19 films. It depends on the quench, and isn't a prediction of a deposited film's stress.", "caution": "Some of these results are doubtful; see the notes after them.", "gpa": 12.0, "notes_on_the_results": {"caution": ["At this density the quenched network is strongly compressed, so the values below aren't those of a film that is free of stress."]}}, "thermal_conductivity": {"method": "Calculated by the harmonic theory of Allen and Feldman, in r²SCAN+rVV10 without spin, by our plane-wave PAW DFT code. That relaxed the cell's atoms again at its volume, to 0.003 eV/Å, and found its force constants by perturbation theory, at 500 eV and the k-point (¼, ¼, ¼). They were interpolated to 4×4×4 wavevectors. The long-ranged forces of the Born charges are left out in this cell, where the filled and empty levels at that k-point, which may be a defect's, lie within 0.5 eV, and the levels there are smeared by 0.05 eV. A mode's diffusivity sums its couplings to the others by the heat flux, and we gave that sum's delta function a Gaussian's standard deviation of 2.9 meV, which is four spacings of the lower half of the modes. The modes have Bose–Einstein statistics, and the structure is frozen at every temperature. Anharmonicity, the long free paths of sound waves, any electrons' heat and a film's interfaces are left out.", "known_error": "It failed its check, and can read far too low. For 17 films of silicon nitride, silicon and carbon at room temperature, it gave a median 0.7 of the measured value, and 0.4 to 1.0 for eight in ten. It told them apart no better than one constant does. Hydrogenated silicon came out at a third of the measured value, and a bulk diamond-like carbon at under a tenth. Three carbon films read 0.8 to 1.5 at room temperature, and 0.4 to 0.9 at 100 K.", "cautions": ["Some of these results are doubtful; see the notes after them."], "at_300_k_w_per_m_k": 1.91, "along_x_y_and_z_at_300_k_w_per_m_k": [1.34, 2.12, 2.28], "by_temperature_w_per_m_k": {"100 K": 0.46, "150 K": 0.865, "200 K": 1.26, "250 K": 1.61, "300 K": 1.91, "400 K": 2.37, "500 K": 2.67, "600 K": 2.88}, "notes_on_the_results": {"cautions": ["In this cell, halving or doubling the Gaussian changes the value at 300 K by 14%.", "In this cell, halving or doubling the Gaussian changes the value at 100 K by 40%."]}}, "notes_on_the_results": {"remarks": ["1 of the 6 melts ended with crystallites or stacked layers, and is left out."]}, "run_times": ["r²SCAN+rVV10 relaxation, perturbation theory and Allen–Feldman sums in our DFT code (118 atoms): 342 s on 16 vCPUs (AMD EPYC)."]}